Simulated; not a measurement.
{"formula": "Sn", "space_group": "I4_1/amd", "property": "orbital make-up of the electronic states", "method": {"name": "r²SCAN, with Löwdin's projections of the states", "program": "our DFT code", "known_error": "In our tests on 61 crystals, our DFT code and VASP agreed within 0.05 eV on a centre and 1 point on a share nine times in ten, but another choice of orbitals often changes a share by 10 to 60% of itself, and typically moves a centre by 0.1 eV, or by 0.3 for an early metal's d and 0.7 for a metal's p."}, "notes": ["Our DFT code projects the states on free atoms' orbitals, made orthogonal by Löwdin's method, and our own script averages over energy, so counts and shares are approximate.", "A shell's centre is the mean energy of the middle 80% of its filled states, over all its element's atoms, and its marks are the means around their 10% and 90% points. Its count includes its share of the bonds, so a formally empty shell has one too.", "Energies are from the Fermi level, and states are counted down to −17 eV. A shell may have gaps between its marks, so its centre is a mean and needn't be a level. Weight in a distant band can pull a mark far out, and the centre too.", "Densities of states are of both spins, and are converged to about 5%, except beside narrow peaks and in dips. Those at the Fermi level are averaged over about 0.1 eV, so beside a steep edge they take in its tail.", "The rest of the states lies in shells that aren't named, such as most elements' outer s, or in no orbital, as between the atoms.", "These states are calculated without spin–orbit coupling, which would split Sn 5p.", "The remaining notes are on the crystal's structure and ground state.", "A real form can lie above another if it is made at high pressure or temperature. DFT can also misrank two forms, as r²SCAN puts rutile above anatase, and hcp Co above bcc.", "r²SCAN puts grey tin, the reference for Sn, about 0.1 eV per atom too far below white tin, the metal (against the real difference in Mehl et al., arXiv:2010.07168). So a metal's formation energy can be about 0.1 eV too high for each Sn atom, as our fit to measured intermetallics also finds, with a wide scatter. That changes its energy above the hull only where elemental Sn is a competing phase."], "caution": "The crystal's structure or ground state is in some doubt; see the notes after the results.", "structure": {"origin_choice": 2, "cell": {"a": 5.881, "c": 3.19}, "sites": [["Sn", "4a", 0, 0.75, 0.125]], "relaxed_in": "r²SCAN", "starting_structure": "a measured one from the Crystallography Open Database"}, "values": {"filled_shells": {"Sn 5s": {"electrons_per_atom": 1.5, "centre_eV": -6.93, "lower_mark_eV": -10.0, "upper_mark_eV": -2.5}, "Sn 5p": {"electrons_per_atom": 2.4, "centre_eV": -3.13, "lower_mark_eV": -8.3, "upper_mark_eV": -0.6}}, "states_at_the_fermi_level_per_eV_per_atom": 0.44, "mean_states_per_eV_per_atom_in_ranges_from_the_fermi_level": {"−1.5 to 0 eV": 0.53, "−0.3 to 0 eV": 0.44, "0 to 0.3 eV": 0.44, "0 to 1.5 eV": 0.45}, "shares_at_the_fermi_level_percent": {"Sn 5p": 82, "Sn 5s": 15, "the rest": 2}, "states_at_the_fermi_level_per_eV_per_atom_of_its_element": {"Sn 5s": 0.067, "Sn 5p": 0.36}}, "ground_state": {"method": "r²SCAN", "program": "our DFT code", "energy_above_hull_meV_per_atom": 126, "magnetic_order": "none"}, "notes_on_the_results": {"notes": ["Within 1.5 eV of the Fermi level the density of states, per eV and atom and averaged over about 0.1 eV, is highest (0.68) at −1.45 eV. Within 1.5 eV of the Fermi level it is lowest (0.42) at +1.45 eV.", "The remaining notes are on the crystal's structure and ground state.", "Another structure of this formula, a measured one (COD 9008568) in space group Fd-3m, lies 126 meV per atom below the crystal."]}, "run_times": {"this_property": ["Our DFT code, r²SCAN single point with density of states (2 atoms, 13×13×13 k-mesh, 23×23×23 k-mesh for the density of states): 9 s on 4 vCPUs (AMD EPYC)."]}}